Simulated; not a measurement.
{"series": "Zr(CH3)2(Cp)* (Cp is cyclopentadienyl, C5H5), on the clean faces of conductors", "what_changes": "the face", "about": "These values are gathered from the members' own records, and the series may have further members that aren't given here. A pair of members is compared in the methods that have both. The methods disagree on it if two put it in opposite orders, each by more than any stated margin, and it's otherwise too close to tell if one is within that margin. Signs are counted likewise. A percentage is null where the mean size is within the margin. Agreement between methods doesn't show that they're right.", "quantities": [{"quantity": "the energy of Zr(solid) + 7 CH4(g) → Zr(CH3)2(Cp)* + 8.5 H2(g), in eV", "methods_and_checks": ["Plane-wave PAW DFT. rev-vdW-DF2 made the structures and vibrations, from starts that learned potentials proposed, and r²SCAN+rVV10, optB88-vdW and RPBE are single points on those structures. optB88-vdW is close kin to rev-vdW-DF2, so their agreement shows little, and RPBE has no dispersion, so it binds large fragments too weakly. A star marks what is adsorbed. Each fragment is alone in its cell on a clean face, where a film that grows is crowded and rough. Energies are electronic, with no zero-point energy unless they say so. Against 9 binding energies of H, O and small molecules on Ru, Rh and Ir, derived from measurements, the mean absolute error was 0.33 eV (29% of the mean size) in rev-vdW-DF2, 0.49 (43%) in r²SCAN+rVV10, 0.33 (29%) in optB88-vdW and 0.29 (25%) in RPBE. In rev-vdW-DF2, all of them were too strong. RPBE's error is mostly that of NH₃ and two alkanes, which it binds too weakly or not at all. In rev-vdW-DF2, 7 differences between them of over 0.2 eV (0.61 on average) were 25% off, and 100% had the right sign. So rev-vdW-DF2 missed our pass mark (0.2 eV and 25%, with differences under 50% off and 85% right in sign). Trends between faces are barely tested. No measured case had a halogen, a precursor or a large ligand, or was on Mo or a compound. In all 26 whole reactions that were checked against tabulated enthalpies (of metal halides, carbonyls and RuO₄), all four methods put the way from the gaseous precursor to the film too far uphill, by a mean 1.6 to 1.9 eV a molecule (47% to 57% of the mean size). Their spread doesn't show this error, and how it's shared among the steps is unknown."], "members": [{"member": "D0₂₃-ZrAl₃(110)", "rev-vdW-DF2": 4.46, "r²SCAN+rVV10": 4.93, "optB88-vdW": 4.39, "RPBE": 6.38}, {"member": "ZrSi₂(021)", "rev-vdW-DF2": 4.32, "r²SCAN+rVV10": 4.72, "optB88-vdW": 4.22, "RPBE": 6.37}], "agreement": {"margin": 0.05, "all methods but RPBE": {"on_each_member's_sign": {"agree": 2, "disagree": 0}, "on_each_pair's_order": {"agree": 1, "disagree": 0}}, "all methods": {"on_each_member's_sign": {"agree": 2, "disagree": 0}, "on_each_pair's_order": {"agree": 0, "disagree": 0, "too_close_to_tell": 1}}, "r²SCAN+rVV10 against rev-vdW-DF2": {"on_each_member's_sign": {"agree": 2, "disagree": 0}, "on_each_pair's_order": {"agree": 1, "disagree": 0}, "mean_difference": 0.435, "mean_absolute_difference_as_percent_of_the_mean_size": 9.9, "mean_absolute_difference_in_changes_between_members_as_percent_of_their_mean_size": 50.0}, "optB88-vdW against rev-vdW-DF2": {"on_each_member's_sign": {"agree": 2, "disagree": 0}, "on_each_pair's_order": {"agree": 1, "disagree": 0}, "mean_difference": -0.085, "mean_absolute_difference_as_percent_of_the_mean_size": 1.9, "mean_absolute_difference_in_changes_between_members_as_percent_of_their_mean_size": 21.4}, "RPBE against rev-vdW-DF2": {"on_each_member's_sign": {"agree": 2, "disagree": 0}, "on_each_pair's_order": {"agree": 0, "disagree": 0, "too_close_to_tell": 1}, "mean_difference": 1.98, "mean_absolute_difference_as_percent_of_the_mean_size": 45.2, "mean_absolute_difference_in_changes_between_members_as_percent_of_their_mean_size": 92.9}}}]}